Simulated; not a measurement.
{"material": "amorphous Co₅₀Fe₂₅Si₂₅", "nominal_atomic_percent": {"Co": 50.0, "Fe": 25.0, "Si": 25.0}, "how_its_cells_were_made": "The learned potential PET-OMat-S 1.0 cooled 4 melts of about 100 atoms (starting temperature 1700 to 1800 K) at 19 to 57 K/ps, with its pressure corrected to DFT's, to 45% of their starting temperature, and then to 300 K in a few ps. VASP, in r²SCAN at one k-point, with collinear spin from a ferromagnetic start, then relaxed each glass's atoms and volume at 0 K. So fast a quench leaves more disorder than a real glass has, and the composition may really crystallise or unmix.", "cell": "Number 2 of 4. One cell's values scatter about the glass's.", "atoms_in_the_cell": {"Co": 50, "Fe": 25, "Si": 25}, "structure": {"method": "A learned potential's quench, relaxed in r²SCAN by VASP.", "cubic_cell_side_angstrom": 10.394, "positions_angstrom": {"Co": [[10.19, 5.98, 3.86], [8.1, 9.41, 2.91], [7.9, 2.43, 6.58], [5.9, 3.47, 10.23], [8.55, 2.61, 3.24], [9.76, 3.76, 7.04], [2.24, 0.47, 6.56], [7.4, 5.2, 3.73], [1.32, 4.57, 8.35], [2.47, 6.62, 6.06], [1.59, 2.9, 6.17], [4.44, 0.56, 7.45], [9.96, 1.87, 5.39], [6.12, 1.24, 5.77], [3.58, 4.1, 9.41], [8.9, 6.19, 5.97], [0.0, 8.49, 3.52], [7.91, 9.46, 0.51], [3.87, 4.02, 1.44], [1.88, 1.22, 4.4], [10.17, 9.23, 1.25], [0.26, 1.55, 7.69], [9.58, 8.07, 7.53], [10.12, 0.62, 3.35], [3.2, 6.68, 8.51], [2.61, 1.76, 0.68], [5.68, 9.82, 9.61], [2.9, 4.58, 4.27], [8.41, 8.71, 5.58], [10.0, 3.06, 9.35], [5.18, 4.45, 5.45], [2.19, 8.39, 1.93], [4.33, 6.81, 4.57], [7.46, 6.81, 8.01], [6.74, 1.3, 0.38], [0.21, 2.61, 1.66], [3.68, 6.33, 2.16], [1.45, 4.95, 2.17], [7.7, 3.41, 8.75], [3.56, 0.3, 2.77], [4.28, 7.62, 0.26], [2.18, 0.33, 8.97], [0.56, 3.47, 3.93], [0.15, 10.0, 5.73], [8.44, 6.85, 1.68], [1.73, 8.64, 7.29], [6.43, 9.46, 6.79], [5.79, 9.5, 1.68], [5.95, 5.58, 1.21], [9.34, 5.51, 8.38]], "Fe": [[2.23, 6.08, 0.15], [8.63, 0.23, 7.09], [10.11, 5.13, 0.21], [8.64, 0.99, 9.39], [7.19, 4.76, 6.78], [3.59, 9.91, 0.51], [6.7, 7.58, 0.06], [4.55, 2.54, 3.72], [4.46, 1.66, 9.5], [5.43, 5.56, 9.2], [0.35, 0.89, 0.01], [4.21, 0.16, 5.0], [9.38, 7.55, 9.94], [2.15, 9.12, 4.54], [6.43, 3.29, 2.14], [5.32, 3.22, 7.72], [6.16, 7.32, 2.72], [5.5, 7.91, 8.26], [6.53, 7.07, 5.57], [4.1, 8.48, 6.3], [3.18, 4.49, 6.93], [6.16, 9.18, 4.39], [6.38, 0.97, 3.14], [1.57, 8.48, 10.02], [8.39, 3.14, 0.67]], "Si": [[3.58, 9.06, 8.64], [1.5, 0.21, 2.06], [3.84, 2.39, 5.91], [8.31, 7.3, 3.9], [0.39, 6.98, 1.63], [7.79, 9.04, 8.68], [0.87, 5.03, 5.78], [7.77, 5.39, 10.1], [9.38, 4.56, 2.38], [8.7, 0.92, 1.59], [2.39, 2.76, 2.72], [1.63, 3.71, 0.17], [4.85, 6.13, 6.9], [6.73, 3.06, 4.57], [2.48, 2.43, 8.26], [0.88, 6.76, 8.37], [4.76, 1.69, 1.46], [4.15, 8.55, 3.05], [9.0, 4.11, 4.97], [8.16, 0.51, 4.75], [0.38, 7.6, 5.63], [5.08, 4.95, 3.29], [1.97, 6.73, 3.71], [6.58, 1.21, 8.21], [0.09, 9.84, 8.51]]}}, "density": {"method": "The volume that VASP's r²SCAN gave after the learned potential's quench.", "known_error": "Against 31 measured amorphous metals it was 3% high on average, and its root-mean-square error in a change was 9%.", "g_per_cm3": 7.46}}